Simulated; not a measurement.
{"formula": "PdAsSe", "space_group": "P2_13", "property": "relaxed structure and formation energy", "method": {"name": "r²SCAN", "program": "dft", "known_error": "On compounds other than oxides and halides in our tests, it missed measured formation enthalpies by 0.06 eV per atom and volumes by 1.6% on average. Its competing phases and elements may have used any of our builds. Put on one zero, their energies agreed within 0.13 meV per atom in nine of ten, but about one magnetic run in fifty ended in another state."}, "notes": ["The hull is built from a list of measured and predicted phases of these elements, in the same method. Most of those were relaxed by a learned potential and then loosely by DFT, which in a few left the potential's cell as it was.", "In our tests the cohesive energies of 22 transition metals missed by 0.4 eV per atom on average, and a compound carries its elements' errors in proportion.", "The states at the Fermi level are averaged over about 0.1 eV."], "structure": {"cell": {"a": 6.142}, "sites": [["Pd", "4a", 0.2422, 0.2422, 0.2422], ["As", "4a", 0.6348, 0.6348, 0.6348], ["Se", "4a", 0.8628, 0.8628, 0.8628]], "relaxed_in": "r²SCAN", "before_relaxation": {"source": "a measured one from the Crystallography Open Database", "space_group": "P2_13", "cell": {"a": 6.095}, "sites": [["Pd", "4a", 0.2561, 0.2561, 0.2561], ["As", "4a", 0.636, 0.636, 0.636], ["Se", "4a", 0.8662, 0.8662, 0.8662]]}}, "values": {"formation_energy_eV_per_atom": -0.383, "energy_above_hull_meV_per_atom": 0, "cohesive_energy_eV_per_atom": 3.55, "band_gap_eV": 0.0, "states_at_fermi_level_per_eV_per_atom": 0.52, "unenhanced_sommerfeld_coefficient_mJ_per_K2_per_mol_of_atoms": 1.22, "density_g_per_cm3": 7.46, "volume_Å3_per_atom": 19.31, "magnetic_order": "none", "dimensions_of_bonding": 3, "is_polar": false, "nearest_neighbours_Å": {"As–Se": 2.43, "Pd–As": 2.52}, "neighbours": {"Pd": "3 As at 2.52 Å and 3 Se at 2.62 Å [PdAs₃Se₃ octahedron, angles 85 to 96°]", "As": "1 Se at 2.43 Å and 3 Pd at 2.52 Å", "Se": "1 As at 2.43 Å and 3 Pd at 2.62 Å"}, "lowest_mixture_of_other_formulas": [{"formula": "PdAs2", "space_group": "Pa-3", "share_of_atoms": 0.5, "formation_energy_eV_per_atom": -0.345, "structure_is_from": "the Materials Project"}, {"formula": "PdSe2", "space_group": "Pbca", "share_of_atoms": 0.5, "formation_energy_eV_per_atom": -0.325, "structure_is_from": "the Materials Project"}], "energy_above_that_mixture_meV_per_atom": -48}, "measured": ["Measured at an unlisted temperature: a = 6.095 Å (Foecker and Jeitschko, Journal of Solid State Chemistry, 2001; COD 9012263). The relaxed volume is 2.3% larger. In the measured cell, the relaxed fractional coordinates put every atom within 0.15 Å of its measured place. One Pd atom's 3 nearest Se in the measured crystal lie at a mean of 2.51 Å, and in the relaxed one the same atoms lie at a mean of 2.62 Å. One Pd atom's 3 nearest As in the measured crystal lie at a mean of 2.58 Å, and in the relaxed one the same atoms lie at a mean of 2.52 Å. Either the calculation or the measurement may be at fault, since published coordinates are often much less sure than the cell.", "Measured on PdAsSe (kalungaite, Pa-3): density 7.59 g/cm³ (calculated from X-ray cell, natural mineral).", "Measured: volume 18.87 Å³/atom (diffraction)."], "notes_on_the_results": {"notes": ["DFT reaches this structure both by itself and after a learned potential has taken the relaxation's first steps. No distortion of lower symmetry was looked for, except any that an order of spins or orbitals brings, so the crystal may be unstable against one.", "Through its 3 Se, Pd shares corners with 6 Pd (Pd–Se–Pd 115°). That count leaves out As.", "The formation energy is relative to fcc Pd (ferromagnetic in r²SCAN, unlike the real metal; the moments lower that metal by about 10 meV per Pd atom), black As (not its usual form) and trigonal Se.", "Learned potentials relaxed some other structures of this formula and put them higher, and DFT didn't calculate them, so one may still be lower. The nearest is in space group Pbcn, and is estimated to lie about 30 meV per atom higher.", "The relaxed crystal is itself among the listed phases, one from the Materials Project, and the Materials Project or the COD lists a sample in its space group.", "No lower state came from starting with parallel or opposed spins."]}, "run_times": {"relaxation_and_ground_state": ["r²SCAN single point, 12 runs: from 11 s (12 atoms, 128 k-points, light settings) to 2.9 min (24 atoms, 64 k-points, spin-polarised, light settings) on 4 vCPUs, summing to 11 min.", "r²SCAN relaxation, 2 runs (12 atoms, 4 steps): 21 s (250 k-points) and 32 s (5×5×5 k-mesh) on 4 vCPUs (Intel Xeon).", "r²SCAN single point with band energies (12 atoms, 250 k-points, bands at 69 k-points): 31 s on 4 vCPUs (Intel Xeon 6975P-C).", "Together these used 49 vCPU-minutes."]}}